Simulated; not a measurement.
{"formula": "K2Hg3Sn2S8", "space_group": "Aea2", "property": "relaxed structure and ground state", "method": {"name": "AM05", "program": "VASP 6.6.1", "in_general": "The crystal is relaxed with density functional theory in VASP, a plane-wave PAW code, using AM05, a GGA functional, with spin. DFT starts from a learned potential's guess (PET-MAD or PET-OMat) where that lies near the starting structure, and from the starting structure too where the guess goes far. A few collinear magnetic orders are tried wherever a moment survives, and the relaxation keeps the starting symmetry unless such an order lowers it. All this is at 0 K, for perfectly ordered crystals, without zero-point energy, spin–orbit coupling, a Hubbard U or long-range dispersion forces. VASP gives the energies, forces and stresses, and our own optimiser moves the atoms and the cell, with the stress corrected for the finite cutoff."}, "structure": {"cell": {"a": 19.829, "b": 9.951, "c": 8.788}, "sites": [["K", "8b", 0.1193, 0.2046, 0], ["Hg", "4a", 0, 0, 0.3628], ["Hg", "8b", 0.2475, 0.4588, 0.1946], ["Sn", "8b", 0.1366, 0.2109, 0.5068], ["S", "8b", 0.0324, 0.2254, 0.3592], ["S", "8b", 0.1296, 0.0095, 0.6599], ["S", "8b", 0.1337, 0.4117, 0.6628], ["S", "8b", 0.2323, 0.2105, 0.3483]], "relaxed_in": "AM05", "starting_structure": "a measured one from the Crystallography Open Database", "before_relaxation": {"space_group": "Aea2", "cell": {"a": 19.563, "b": 9.853, "c": 8.467}, "sites": [["K", "8b", 0.1163, 0.2066, 0], ["Hg", "4a", 0, 0, 0.3543], ["Hg", "8b", 0.2452, 0.4607, 0.1953], ["Sn", "8b", 0.1332, 0.215, 0.5071], ["S", "8b", 0.0308, 0.2302, 0.3483], ["S", "8b", 0.125, 0.0108, 0.6609], ["S", "8b", 0.1328, 0.4167, 0.665], ["S", "8b", 0.233, 0.2126, 0.3537]]}}, "values": {"volume_Å3_per_atom": 28.9, "density_g_per_cm3": 4.5, "band_gap_eV": 1.53, "least_direct_gap_eV": 1.96, "magnetic_order": "none"}, "measured": ["Measured at an unlisted temperature: a = 19.563 Å, b = 9.853 Å and c = 8.467 Å (Liao et al., Journal of the American Chemical Society, 2003; COD 4114010). The relaxed volume is 6.2% larger. In the measured cell, the relaxed fractional coordinates put every atom within 0.11 Å of its measured place."], "notes_on_the_results": {"notes": ["Relaxed K₂Hg₃Sn₂S₈: space group Aea2, 30 atoms in the primitive cell, 28.90 Å³ per atom, 4.50 g/cm³", "Neighbours: K has 8 S at 3.23 to 3.79 Å. Hg1 has 2 S at 2.33 Å (178° apart) [2 more S at 3.30 Å]. Hg2 has 4 S (2 at 2.41 to 2.42 and 2 at 2.83 to 2.87 Å, the nearest two 166° apart) [HgS₄, with angles of 89 to 166°]. Sn has 4 S (1 at 2.36, 2 at 2.42 and 1 at 2.44 Å) [SnS₄ tetrahedron, angles 103 to 112°]. S1, S2 and S3 have 1 Hg at 2.33 to 2.42 Å, 1 Sn at 2.42 to 2.44 Å (Hg–S–Sn 100 to 102°) and 2 K at 3.26 to 3.62 Å. S4 has 1 Sn at 2.36 Å, 2 Hg at 2.83 and 2.87 Å and 2 K at 3.23 and 3.79 Å. The shortest Hg–Sn distance is 3.65 Å and K–Hg 3.96 Å.", "Elemental S couldn't be calculated in AM05, so there is no formation energy.", "Magnetism: no moments survive from a start with parallel spins.", "Band gap (AM05): 1.53 eV, indirect, from the zone-boundary point k = (0, 1, 0) to Γ. The least direct gap is 1.96 eV, at Γ. Here k is in the reciprocal axes of the conventional cell."]}, "run_times": {"this_calculation": ["VASP, AM05 single point (30 atoms, 9 k-points, spin-polarised, light settings): 64 min on 32 vCPUs (Intel Xeon).", "The learned potential PET-OMat, finite-difference Hessian to precondition DFT's relaxation, 3 runs (30 atoms): 13 to 14 s each on 4 vCPUs, summing to 40 s.", "VASP, AM05 relaxation, 3 runs (30 atoms): from 14 min (9 k-points, 4 steps) to 44 min (30 k-points, 4 steps) on 32 vCPUs (AMD EPYC), summing to 75 min.", "VASP, AM05 single point with band energies (30 atoms, 16 k-points, bands at 43 k-points): 18 min on 32 vCPUs (AMD EPYC).", "Together these used 84 vCPU-hours."]}}